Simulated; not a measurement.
{"formula": "Ba2Pt6AlSi", "space_group": "R-3m", "property": "orbital make-up of the electronic states", "method": {"name": "r²SCAN, with Löwdin's projections of the states", "program": "our DFT code", "known_error": "In our tests on 61 crystals, our DFT code and VASP agreed within 0.05 eV on a centre and 1 point on a share nine times in ten, but another choice of orbitals often changes a share by 10 to 60% of itself, and typically moves a centre by 0.1 eV, or by 0.3 for an early metal's d and 0.7 for a metal's p."}, "notes": ["Our DFT code projects the states on free atoms' orbitals, made orthogonal by Löwdin's method, and our own script averages over energy, so counts and shares are approximate.", "A shell's centre is the mean energy of the middle 80% of its filled states, over all its element's atoms, and its marks are the means around their 10% and 90% points. Its count includes its share of the bonds, so a formally empty shell has one too.", "Energies are from the Fermi level, and states are counted down to −12 eV, or −17 for Ba 5p, Al 3p and Si 3p. A shell may have gaps between its marks, so its centre is a mean and needn't be a level. Weight in a distant band can pull a mark far out, and the centre too.", "Densities of states are of both spins, and are converged to about 5%, except beside narrow peaks and in dips. Those at the Fermi level are averaged over about 0.1 eV, so beside a steep edge they take in its tail.", "The rest of the states lies in shells that aren't named, such as most elements' outer s, or in no orbital, as between the atoms. Most metals' empty p shells aren't projected on, so their neighbours' counts and shares take in part of that weight.", "The empty d shell of Ba is projected on for the shares, and not for the counts.", "The d shell of Ba is wide enough to take in part of the neighbours' states, so its weight at the Fermi level can be too high.", "These states are calculated without spin–orbit coupling, which would split Ba 5p and Pt 5d."], "values": {"filled_shells": {"Ba 5p": {"electrons_per_atom": 6.0, "centre_eV": -13.54, "lower_mark_eV": -13.8, "upper_mark_eV": -12.9}, "Pt 5d": {"electrons_per_atom": 9.2, "centre_eV": -3.26, "lower_mark_eV": -5.3, "upper_mark_eV": -1.5}, "Al 3p": {"electrons_per_atom": 2.4, "centre_eV": -3.36, "lower_mark_eV": -6.9, "upper_mark_eV": -0.9}, "Si 3p": {"electrons_per_atom": 3.0, "centre_eV": -4.25, "lower_mark_eV": -7.2, "upper_mark_eV": -0.7}}, "states_at_the_fermi_level_per_eV_per_atom": 0.58, "mean_states_per_eV_per_atom_in_ranges_from_the_fermi_level": {"−1.5 to 0 eV": 0.48, "−0.3 to 0 eV": 0.3, "0 to 0.3 eV": 0.49, "0 to 1.5 eV": 0.41}, "shares_at_the_fermi_level_percent": {"Pt 5d": 47, "Si 3p": 15, "Ba 5d": 14, "Al 3p": 6, "the rest": 18}, "states_at_the_fermi_level_per_eV_per_atom_of_its_element": {"Ba 5d": 0.4, "Pt 5d": 0.46, "Al 3p": 0.37, "Si 3p": 0.87}}, "structure": {"cell": {"a": 6.649, "c": 16.738}, "sites": [["Ba", "6c", 0, 0, 0.2926], ["Pt", "18h", 0.1354, 0.8646, 0.1202], ["Al", "3a", 0, 0, 0], ["Si", "3b", 0, 0, 0.5]], "relaxed_in": "r²SCAN", "starting_structure": "a calculated one from the Alexandria database"}, "ground_state": {"method": "r²SCAN", "program": "our DFT code", "energy_above_hull_meV_per_atom": 61, "magnetic_order": "none"}, "notes_on_the_results": {"notes": ["Within 1.5 eV of the Fermi level the density of states, per eV and atom and averaged over about 0.1 eV, is highest (1.38) at −1.35 eV. Within 1.5 eV of the Fermi level it is lowest (0.17) at −0.30 eV."]}, "run_times": {"this_property": ["Our DFT code, r²SCAN single point with density of states, 2 runs (10 atoms, 7×7×7 k-mesh, 12×12×12 k-mesh for the density of states): 27 s each on 16 vCPUs (AMD EPYC).", "Of these, the runs added for the analysis of the shells (methods run: r²SCAN) used 7.2 vCPU-minutes.", "Of these, the runs added for the analysis of the Fermi level (methods run: r²SCAN) used 7.2 vCPU-minutes.", "A calculation may also rest on runs that weren't added for it."]}}